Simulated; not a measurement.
{"formula": "K2TlPaS4", "space_group": "P2/m", "property": "spin–orbit splittings at the band edges", "method": {"name": "r²SCAN with spin–orbit coupling", "program": "dft", "known_error": "In our tests on 11 semiconductors with no atom heavier than tellurium, r²SCAN's split-off energies were typically 5% under the measured ones (in Carrier and Wei, arXiv:cond-mat/0403409), while its gaps are usually too narrow, and its spin splittings have had only one test against measurement (Sakano et al., arXiv:1205.3005)."}, "notes": ["The bands, and so the gap, were made self-consistent with spin–orbit coupling, with no atom moved.", "The crystal has an inversion, which with time reversal keeps every level twofold, so no band's spins are split.", "Coordinates of k are in the reciprocal axes of the conventional cell.", "The remaining notes are on the crystal's structure and ground state.", "Few compounds of Pa have been made, so a missing competing phase is likelier than usual.", "Without spin–orbit coupling, a narrow gap in r²SCAN+rVV10 of a compound of Sb, Te, Hg or Tl can be too wide as well as too narrow.", "With spin–orbit coupling a gap in r²SCAN+rVV10 is usually too narrow, so it needn't be nearer the real one than the gap without."], "values": {"r²SCAN_gap_without_the_coupling_eV": 1.16, "r²SCAN_gap_with_the_coupling_eV": 0.91, "valence_top_at": "zone-boundary point k = (0, 0, 0.5)", "conduction_bottom_at": "zone-boundary point k = (0, 0.5, 0.5)", "valence_spin_splitting_meV": 0, "valence_spin_splitting_coefficient_α_eV_Å": 0, "conduction_spin_splitting_meV": 0, "conduction_spin_splitting_coefficient_α_eV_Å": 0}, "structure": {"cell": {"a": 7.455, "b": 4.163, "c": 7.683, "beta": 108.55}, "sites": [["K", "1a", 0, 0, 0], ["K", "1f", 0, 0.5, 0.5], ["Tl", "1e", 0.5, 0.5, 0], ["Pa", "1g", 0.5, 0, 0.5], ["S", "2m", 0.2926, 0, 0.7072], ["S", "2n", 0.296, 0.5, 0.2968]], "relaxed_in": "r²SCAN+rVV10", "starting_structure": "a calculated one from the Alexandria database"}, "ground_state": {"method": "r²SCAN+rVV10", "program": "dft", "energy_above_hull_meV_per_atom": 18, "magnetic_order": "none"}, "notes_on_the_results": {"notes": ["Without the coupling, the conduction edge at the zone-boundary point k = (0.5, 0.5, −0.5) has three levels within 321 meV. With it, the second pair of levels there lies 452 meV higher than the first, and the third 687 meV higher. The closest fit to one threefold level has a split-off energy of 524 meV. That doesn't count as a value, since they may be unrelated f levels of Pa.", "Without the coupling, the valence edge isn't a threefold level that lies clear of the other bands, so it gets no split-off energy."]}, "run_times": {"this_property": ["r²SCAN single point, 2 runs (8 atoms): 9 s (48 k-points) and 12 s (168 k-points) on 4 vCPUs (Intel Xeon).", "r²SCAN single point with band energies, 2 runs (8 atoms, 48 k-points): 8 s (bands at 47 k-points) and 23 s (bands at 110 k-points) on 4 vCPUs (Intel Xeon).", "r²SCAN+SOC single point with band energies (8 atoms, 48 k-points, with a search for the band edges over many further k-points): 7 s on 16 vCPUs (Intel Xeon).", "Together these used 5.3 vCPU-minutes."]}}